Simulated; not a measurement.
{"formula": "RbCdVCl6", "space_group": "C2", "property": "magnetic ordering temperature, exchange couplings and magnons", "method": {"name": "r²SCAN+U+rVV10 (U = 1 eV on V) fit to collinear orders' energies, with a classical Monte Carlo", "program": "The DFT code and UppASD 6.0.2", "known_error": "On oxides and fluorides with a U it was mostly too low, and came within a quarter of the measured ordering temperature for 7 of 9 in our first test but only 1 of 11 in a second, where it gave 0.1 to 2 times the measured one, and it was far too high for a ferromagnetic iodide."}, "notes": ["These values belong to the calculated collinear order, which may well not be the real one, and another order would have others.", "The couplings are from the energies of collinear orders, with the relaxed crystal held. 10 runs were made, in cells of up to 36 atoms. The k-meshes have 8 to 24 points.", "The model leaves out anisotropy, which can hold a collinear order against a small gain.", "The Curie–Weiss temperature is much rougher than an ordering temperature, and can have the wrong sign where couplings compete.", "A coupling's neighbours are the number of such pairs that an atom of its first site has, on average.", "With the same couplings, quantum spins S would have mean-field and Curie–Weiss temperatures (S + 1)/S times as large as these classical ones.", "With a U the couplings and magnons may still be too strong. Classical spins order too low, which can hide that in the temperature.", "The remaining notes are on the crystal's structure and ground state.", "The crystal's structure is within 0.1 Å of space group P312.", "In our tests on five chlorides and bromides, the gap in r²SCAN with a U was up to 1.5 eV too narrow.", "r²SCAN+U+rVV10 can choose the wrong magnetic order, or give one to a crystal that really has none.", "With a U, an order of the d orbitals can distort a crystal far more than it really does."], "caution": "Some of these results are doubtful; see the notes after them.", "structure": {"cell": {"a": 6.534, "b": 11.366, "c": 7.077, "beta": 90.28}, "sites": [["Rb", "2a", 0, 0, 0], ["Cd", "2b", 0, 0.3337, 0.5], ["V", "2b", 0, 0.6671, 0.5], ["Cl", "4c", 0.1228, 0.5124, 0.7032], ["Cl", "4c", 0.1647, 0.8072, 0.7004], ["Cl", "4c", 0.2015, 0.1771, 0.6971]], "relaxed_in": "r²SCAN+U+rVV10 (U = 1 eV on V)", "starting_structure": "a calculated one from the Alexandria database"}, "values": {"neel_temperature_K": null, "mean_field_temperature_K": null, "curie_weiss_temperature_K": -3.5, "model_keeps_the_order": false, "magnon_bandwidth_meV": null, "mean_spins_with_what_they_induce_μB": {"V": 2.0}, "chief_couplings": [{"pair": "V–V", "distance_Å": 6.53, "neighbours": 2, "spins": "parallel", "J_meV": -0.14}, {"pair": "V–V", "distance_Å": 6.55, "neighbours": 4, "spins": "opposed", "J_meV": -0.14}, {"pair": "V–V", "distance_Å": 7.08, "neighbours": 2, "spins": "opposed", "J_meV": -0.03}]}, "ground_state": {"method": "r²SCAN+U+rVV10", "program": "dft", "energy_above_hull_meV_per_atom": 34, "magnetic_order": "antiferromagnetic"}, "notes_on_the_results": {"notes": ["They are fitted to E = −Σ J e·e over pairs of unit vectors, so a positive J favours parallel spins. There are 3 couplings, out to 7.1 Å, which take in those of longer bonds. The fit misses the energies by 0.00 meV per spin, where those energies span 0.62 meV per spin.", "All of one atom's couplings add up to: V +0.34 meV. In such a sum each counts as positive where it favours this order. In the model, parallel spins lie 0.62 meV per spin above this order, with the structure held.", "Cooled in UppASD, the model ends in a spiral or canted state, 0.07 meV per spin below this order. That gain is 27.8% of the cooled state's energy. In that state the V–V pairs at 6.53 Å that are parallel in this order have a mean cosine of −0.50, and the V–V pairs at 6.55 Å that are opposed in this order have a mean cosine of −0.50.", "In a classical Monte Carlo (UppASD) the cooled state orders at 0.91 K, against 1.8 K in mean field. Since that state isn't the collinear order that was calculated, neither of its temperatures is given as a value.", "The remaining notes are on the crystal's structure and ground state.", "The crystal's relaxation began in space group P312 with 9 atoms in the primitive cell, and didn't keep that symmetry."]}, "run_times": {"this_property": ["r²SCAN+U+rVV10 single point, 10 runs (spin-polarised): from 14 s (18 atoms, 24 k-points) to 86 s (36 atoms, 12 k-points) on 16 vCPUs, summing to 6.0 min.", "UppASD, classical Heisenberg Monte Carlo temperature scan with the model's ground state (2 spins and 8 couplings per cell, supercells of some thousands of spins): 27 s on 16 vCPUs (AMD EPYC).", "Together these used 1.7 vCPU-hours."]}}